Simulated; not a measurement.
{"formula": "CaLa2Sc2In5", "space_group": "P4/mbm", "property": "relaxed structure and formation energy", "method": {"name": "r²SCAN", "program": "dft", "known_error": "On alloys and other crystals with few anions or none in our tests, it missed measured formation enthalpies by 0.05 eV per atom and volumes by 1.5% on average. Its competing phases and elements may have used any of our builds. Put on one zero, their energies agreed within 0.13 meV per atom in nine of ten, but about one magnetic run in fifty ended in another state."}, "notes": ["A learned potential took the relaxation's first steps, and DFT finished it. No distortion of lower symmetry was looked for, except any that an order of spins or orbitals brings, so the crystal may be unstable against one.", "The hull is built from a list of measured and predicted phases of these elements, in the same method. Most of those were relaxed by a learned potential and then loosely by DFT, which in a few left the potential's cell as it was.", "In our tests the cohesive energies of 22 transition metals missed by 0.4 eV per atom on average, and a compound carries its elements' errors in proportion.", "The states at the Fermi level are averaged over about 0.1 eV.", "A label such as In1 counts that element's sites, in the structure's order.", "Our list of phases has no other structure of this formula, so none was compared."], "caution": "Some of these results are doubtful; see the notes after them.", "structure": {"cell": {"a": 10.697, "c": 4.734}, "sites": [["Ca", "2a", 0, 0, 0], ["La", "4g", 0.1829, 0.6829, 0], ["Sc", "4g", 0.3851, 0.8851, 0], ["In", "2c", 0, 0.5, 0.5], ["In", "8j", 0.0607, 0.2068, 0.5]], "relaxed_in": "r²SCAN", "before_relaxation": {"source": "a calculated one from the Alexandria database", "space_group": "P4/mbm", "cell": {"a": 10.725, "c": 4.746}, "sites": [["Ca", "2a", 0, 0, 0], ["La", "4g", 0.1807, 0.6807, 0], ["Sc", "4g", 0.3831, 0.8831, 0], ["In", "2c", 0, 0.5, 0.5], ["In", "8j", 0.0636, 0.2063, 0.5]]}}, "values": {"formation_energy_eV_per_atom": -0.501, "energy_above_hull_meV_per_atom": 102, "cohesive_energy_eV_per_atom": 3.5, "band_gap_eV": 0.0, "states_at_fermi_level_per_eV_per_atom": 0.68, "unenhanced_sommerfeld_coefficient_mJ_per_K2_per_mol_of_atoms": 1.61, "density_g_per_cm3": 6.02, "volume_Å3_per_atom": 27.08, "magnetic_order": "ferromagnetic", "kind_of_order_is_decided_in_this_method": false, "net_moment_μB_per_formula_unit": 1.21, "dimensions_of_bonding": 3, "is_polar": false, "nearest_neighbours_Å": {"Sc–In": 2.94, "La–Sc": 3.06, "Ca–In": 3.3}, "neighbours": {"Ca": "8 In at 3.30 Å and 4 La at 3.92 Å", "La": "3 Sc (1 at 3.06 and 2 at 3.27 Å), 10 In (4 at 3.63, 2 at 3.64 and 4 at 3.71 Å) and 2 Ca at 3.92 Å", "Sc": "6 In (2 at 2.94 and 4 at 3.09 Å), 3 La (1 at 3.06 and 2 at 3.27 Å) and 1 Sc at 3.48 Å", "In1": "4 Sc at 2.94 Å, 4 In at 3.20 Å and 4 La at 3.64 Å", "In2": "2 Sc at 3.09 Å, 4 In (1 at 3.20, 2 at 3.26 and 1 at 3.52 Å), 2 Ca at 3.30 Å and 4 La (2 at 3.63 and 2 at 3.71 Å)"}, "lowest_mixture_of_other_formulas": [{"formula": "LaIn", "space_group": "I4/mmm", "share_of_atoms": 0.4, "formation_energy_eV_per_atom": -0.66, "structure_is_from": "our own calculations"}, {"formula": "ScIn", "space_group": "P4/mmm", "share_of_atoms": 0.4, "formation_energy_eV_per_atom": -0.556, "structure_is_from": "the Materials Project"}, {"formula": "CaIn", "space_group": "I4/mmm", "share_of_atoms": 0.2, "formation_energy_eV_per_atom": -0.586, "structure_is_from": "the Materials Project"}], "energy_above_that_mixture_meV_per_atom": 102}, "notes_on_the_results": {"notes": ["The formation energy is relative to fcc Ca, double hcp La, hcp Sc (ferromagnetic in r²SCAN, unlike the real metal; the moments lower that metal by about 40 meV per Sc atom) and tetragonal In.", "The magnetic order is undecided, since the lowest states are too close to rank with confidence. DFT often gives a metal weak moments that the real one lacks, so this one's may not be real."]}, "run_times": {"relaxation_and_ground_state": ["The learned potential PET-MAD, first guess at the structure, which DFT may not use (20 atoms): 8 s on 4 vCPUs (AMD EPYC).", "r²SCAN single point, 2 runs (20 atoms): 31 s (72 k-points, light settings) and 65 s (24 k-points, spin-polarised) on 4 vCPUs (Intel Xeon).", "r²SCAN single point, 12 runs (spin-polarised): from 27 s (20 atoms, 72 k-points, light settings) to 1.8 min (40 atoms, 96 k-points) on 16 vCPUs (Intel Xeon), summing to 9.5 min.", "r²SCAN relaxation (20 atoms, 72 k-points, spin-polarised, 5 steps): 67 s on 16 vCPUs (Intel Xeon).", "r²SCAN single point with band energies (20 atoms, 192 k-points, bands at 72 k-points, spin-polarised): 96 s on 16 vCPUs (Intel Xeon).", "Together these used 3.4 vCPU-hours."]}}